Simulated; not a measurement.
{"formula": "Ni4N", "space_group": "Pm-3m", "property": "electric field gradients and quadrupole couplings", "method": {"name": "r²SCAN", "program": "our DFT code", "known_error": "In our tests on 74 crystals, none a known magnet or with a U, 83 quadrupole couplings lay typically 10% from the measured ones, but small ones can be far off, and in four salts with nearly degenerate d orbitals Fe's Mössbauer splittings were mostly 1.6 to 3 times too large."}, "notes": ["The gradients are for atoms at rest. Vzz is the tensor's principal value of largest size. A coupling is the size of eQVzz/h, for the isotope's tabulated quadrupole moment Q (Stone, IAEA, INDC(NDS)-0833, 2021). A site's number counts its element's sites in the structure's order.", "The remaining notes are on the crystal's structure and ground state.", "r²SCAN can give a metal moments that are too large, or that the real one lacks, and can choose the wrong order."], "caution": "Some of these results are doubtful; see the notes after them.", "structure": {"cell": {"a": 3.699}, "sites": [["Ni", "1a", 0, 0, 0], ["Ni", "3c", 0, 0.5, 0.5], ["N", "1b", 0.5, 0.5, 0.5]], "relaxed_in": "r²SCAN", "starting_structure": "a calculated one from the Alexandria database"}, "values": {"sites": {"Ni1": {"Vzz_1e21_V_per_m2": 13.7, "asymmetry": 0.0, "Vzz_axis": "along ⟨100⟩", "isotope": "61Ni", "quadrupole_coupling_size_MHz": 53.8, "highest_NQR_line_MHz": 26.9}, "Ni2": {"Vzz_1e21_V_per_m2": 3.94, "asymmetry": 0.0, "Vzz_axis": "along ⟨100⟩ (towards a neighbouring N)", "isotope": "61Ni", "quadrupole_coupling_size_MHz": 15.4, "highest_NQR_line_MHz": 7.72}, "N": {"Vzz_1e21_V_per_m2": 0.03}}}, "ground_state": {"method": "r²SCAN", "program": "our DFT code", "energy_above_hull_meV_per_atom": 90, "magnetic_order": "ferrimagnetic", "kind_of_order_is_decided_in_this_method": false}, "notes_on_the_results": {"notes": ["The structure's symmetry would allow no gradient at Ni1, but the magnetic order, or a distortion too slight to be shown, breaks that symmetry.", "The gradient at Ni1 and Ni2 is less sure than the known error says. In our repeats of gradients over 0.3 × 10²¹ V/m² that passed our other checks, our DFT code's and VASP's sizes differed by over a quarter at 17 of 48 sites of Ni and 12 of 44 of Ir, against 4% of all others.", "At N, a coarser mesh of k-points may change the gradient by up to a quarter, or by 0.04 × 10²¹ V/m² where it is small.", "At N the asymmetry comes out as 0.00, and 14N's coupling and highest NQR line as 0.014 and 0.01 MHz. Only Vzz is given as a value, and it shows only that the gradient is near zero, since in a metal so small a one may be mostly the k-mesh's noise.", "The gradients are those of the magnetic state, whose order, uneven filling of the orbitals or slight distortion can give a site a gradient or an asymmetry that the structure's symmetry forbids. Where it makes a site's atoms differ, the largest is given. Vzz runs from +3.58 to +3.94 at Ni2. An NQR line leaves out the hyperfine field of that order, which would split it.", "The remaining notes are on the crystal's structure and ground state.", "Learned potentials relaxed some other structures of this formula and put them higher, and DFT didn't calculate them, so one may still be lower.", "The magnetic order is undecided, since the runs disagree on how the lowest states rank.", "In its magnetic order, a distortion strains the crystal by up to 0.3% and shifts atoms by up to 0.02 Å, which is averaged out in the structure that is given."]}, "run_times": {"this_property": ["Our DFT code, r²SCAN single point with electric field gradients, 2 runs (10 atoms, spin-polarised): 89 s (1,728 k-points) and 2.6 min (3,872 k-points) on 16 vCPUs (AMD EPYC).", "Our DFT code, r²SCAN single point (10 atoms, 1,024 k-points, spin-polarised): 72 s on 16 vCPUs (AMD EPYC).", "Together these used 84 vCPU-minutes."]}}